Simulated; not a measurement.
{"formula": "NbCoIrZn", "space_group": "F-43m", "property": "surface energy and work function", "of": {"face": "(1 1 1)", "terminations": ["half a plane of Co, with Zn at 0.88 Å beneath it as cut", "half a plane of Co, with Nb at 0.88 Å beneath it as cut"]}, "method": {"name": "r²SCAN on a slab", "program": "dft", "known_error": "In our r²SCAN tests on four faces of Fe and Ni, work functions were 0.25 to 1.0 eV too low, and Fe's mean surface energy matched measurement; other magnets' are untested."}, "notes": ["The slab was started in the crystal's magnetic order, and no other was tried at the face.", "The surface stress is rough: in our test on one face of a metal, it went from 0.8 to 1.9 N/m with the mesh and the thickness.", "The moments are sizes, for each element's outermost atoms, however deep those lie. Each is within a sphere whose radius is about 0.4 of its atom's shortest bond, so a change in that bond at the face changes the value by that alone.", "The cut leaves half of one plane on each side, and a face that ends in a whole plane can have very different values.", "The cut breaks 18.6 Co–Ir (3.05 to 3.06 Å), 18.6 Nb–Zn (3.05 to 3.06 Å), 12.4 Co–Zn (2.64 Å), 12.4 Nb–Co (2.64 Å), 6.2 Ir–Zn (2.64 Å) and 6.2 Nb–Ir (2.64 Å) bonds per nm², for the two new faces together.", "The slab's two sides differ, so its energy and stress are their means, and any pair of numbers is in the order of the terminations.", "The slab is bare and stoichiometric. A learned potential (PET-OMat) chose its cut and starting positions, from which r²SCAN relaxed it, with its middle held. A reconstruction may have been missed, and no other thickness was tried.", "The values leave out spin–orbit coupling.", "The remaining notes are on the crystal's structure and ground state.", "r²SCAN can give a metal moments that are too large, or that the real one lacks, and can choose the wrong order."], "caution": "Some of these results are doubtful; see the notes after them.", "structure": {"cell": {"a": 6.098}, "sites": [["Nb", "4a", 0, 0, 0], ["Co", "4c", 0.25, 0.25, 0.25], ["Ir", "4d", 0.75, 0.75, 0.75], ["Zn", "4b", 0.5, 0.5, 0.5]], "relaxed_in": "r²SCAN", "starting_structure": "a calculated one from the Alexandria database", "slab": {"atoms": 24, "thickness_A": 10.6, "surface_cell": {"a": 4.31, "b": 7.48, "gamma": 90.0}}}, "values": {"mean_surface_energy_J_per_m2": 2.46, "work_function_eV": [4.25, 3.89], "mean_tensile_surface_stress_averaged_over_directions_N_per_m": 1.8, "outer_atoms_move_out_from_slab_middle_A": [{"Co": -0.24}, {"Co": -0.3}], "moment_within_spheres_of_topmost_atoms_μB": [{"Co": 1.92}, {"Co": 1.81}], "their_moment_within_spheres_in_the_crystal_μB": [{"Co": 1.59}, {"Co": 1.59}]}, "ground_state": {"method": "r²SCAN", "program": "dft", "energy_above_hull_meV_per_atom": 0, "magnetic_order": "antiferromagnetic"}, "notes_on_the_results": {"notes": ["The final run leaves forces of up to 0.69 eV/Å, so the slab isn't fully relaxed.", "Another cut of this face gives 2.51 J/m², as the mean of its two sides.", "The remaining notes are on the crystal's structure and ground state.", "The crystal's relaxation moved far from the starting structure.", "The crystal's relaxation began in space group I-4m2 with 4 atoms in the primitive cell, and ended within 0.03 Å of the higher symmetry of space group F-43m."]}, "run_times": {"this_property": ["The learned potential PET-OMat, first guess at the structure, which DFT may not use (8 atoms): 9 s on 4 vCPUs (Intel Xeon).", "The learned potential PET-OMat, screening and relaxations of candidate slabs, 3 runs (at most 96 atoms): from 25 s (1 face) to 81 s (8 faces) on 16 vCPUs (Intel Xeon), summing to 2.4 min.", "r²SCAN relaxation in a fixed cell, 5 runs (spin-polarised, cell with vacuum): from 68 s (16 atoms, 81 k-points, 5 steps) to 2.3 min (24 atoms, 45 k-points, 7 steps) on 16 vCPUs, summing to 8.0 min.", "r²SCAN single point, 9 runs (spin-polarised): from 17 s (8 atoms, 1,859 k-points) to 2.5 min (24 atoms, 104 k-points, cell with vacuum) on 16 vCPUs, summing to 10 min.", "Together these used 5.5 vCPU-hours.", "These runs were for 5 cuts of its faces together."]}}